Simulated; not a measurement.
{"formula": "Zr3SiO8", "space_group": "I-42m", "property": "surface energy and band edges", "of": {"face": "(0 0 1)", "terminations": ["2 O, with ZrSi at 0.88 Å beneath it as cut", "2 O, with 2 Zr at 0.93 Å beneath it as cut"]}, "method": {"name": "r²SCAN on a slab, with HSE06 for the band edges that are marked so", "program": "dft", "known_error": "In our tests on ten faces, ionisation energies were on average 0.4 eV off in HSE06 and 0.8 in r²SCAN, and up to 1.1 and 1.7 too low (MgO), and seven faces' affinities 0.3 and 0.4 eV off on average, and up to 0.9 and 1.2; the surface energy is untested."}, "notes": ["The band edges are the crystal's own, and leave out the face's states in the gap, which either side may hold.", "The cut breaks 24.3 Zr–O (2.15 to 2.49 Å) bonds per nm², for the two new faces together.", "The slab's two sides differ, so its energy and stress are their means, and any pair of numbers is in the order of the terminations.", "The slab is bare and stoichiometric. A learned potential (PET-OMat) chose its cut and starting positions, from which r²SCAN relaxed it, with its middle held. A reconstruction may have been missed.", "The remaining notes are on the crystal's structure and ground state.", "The gap in r²SCAN is typically 20 to 30% too narrow, by our tests."], "structure": {"cell": {"a": 4.966, "c": 10.455}, "sites": [["Zr", "2a", 0, 0, 0], ["Zr", "4d", 0, 0.5, 0.25], ["Si", "2b", 0, 0, 0.5], ["O", "8i", 0.1893, 0.1893, 0.1613], ["O", "8i", 0.201, 0.201, 0.4161]], "relaxed_in": "r²SCAN", "starting_structure": "a calculated one from the Open Quantum Materials Database", "slab": {"atoms": 36, "thickness_A": 15.7, "surface_cell": {"a": 4.97, "b": 4.97, "gamma": 90.0}}}, "values": {"mean_surface_energy_J_per_m2": 1.39, "ionisation_energy_eV": [7.9, 7.96], "electron_affinity_eV": [3.37, 3.43], "ionisation_energy_hse06_eV": [8.66, 8.74], "electron_affinity_hse06_eV": [3.0, 3.08], "filled_surface_states_above_valence_top_eV": 0.29, "mean_tensile_surface_stress_averaged_over_directions_N_per_m": 3.4, "outer_atoms_move_out_from_slab_middle_A": [{"O": -0.08}, {"O": 0.02}]}, "ground_state": {"method": "r²SCAN", "program": "dft", "energy_above_hull_meV_per_atom": 47, "magnetic_order": "none"}, "run_times": {"this_property": ["The learned potential PET-OMat, first guess at the structure, which DFT may not use (12 atoms): 13 s on 4 vCPUs (Intel Xeon).", "The learned potential PET-OMat, screening and relaxations of candidate slabs, 3 runs (at most 128 atoms): from 2.6 min (1 face) to 8.6 min (12 faces) on 16 vCPUs (AMD EPYC), summing to 15 min.", "r²SCAN single point, 9 runs: from 5 s (12 atoms, 5×5×5 k-mesh) to 29 s (36 atoms, 25 k-points, cell with vacuum) on 4 vCPUs, summing to 2.6 min.", "r²SCAN single point, 6 runs (cell with vacuum): from 18 s (48 atoms, 12 k-points) to 36 s (60 atoms, 20 k-points) on 16 vCPUs (AMD EPYC), summing to 2.9 min.", "r²SCAN relaxation in a fixed cell, 6 runs (cell with vacuum): from 10 s (24 atoms, 16 k-points, 4 steps) to 50 s (72 atoms, 9 k-points, 7 steps) on 16 vCPUs, summing to 2.8 min.", "r²SCAN single point with band energies, 3 runs (cell with vacuum): from 20 s (36 atoms, 25 k-points, bands at 24 k-points) to 63 s (60 atoms, 20 k-points, bands at 29 k-points) on 16 vCPUs (AMD EPYC), summing to 2.2 min.", "r²SCAN single point with band energies (12 atoms, 75 k-points, bands at 1 k-point): 6 s on 4 vCPUs (AMD EPYC).", "HSE06 single point with band energies (12 atoms, 75 k-points, bands at 4 k-points): 21 s on 16 vCPUs (AMD EPYC).", "HSE06 single point, 3 runs (cell with vacuum): from 65 s (24 atoms, 9 k-points) to 5.8 min (48 atoms, 4 k-points) on 16 vCPUs (AMD EPYC), summing to 9.8 min.", "Together these used 8.9 vCPU-hours.", "These runs were for 3 cuts of its faces together."]}}